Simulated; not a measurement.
{"formula": "BaAgBiSe3", "space_group": "P2_1/m", "property": "Seebeck coefficient against doping and temperature", "of": {"carriers": "electrons"}, "method": {"name": "Boltzmann equation at a constant relaxation time, on HSE06's bands with spin–orbit coupling, as our own script fitted them to its levels and r²SCAN's", "program": "The DFT code and BoltzTraP2 26.3.1", "known_error": "In our tests on 16 doped crystals with gaps under 1 eV in r²SCAN, it missed 66 measured coefficients by 20 μV/K in the median, and nine in ten by under 70. Our checks add no k-points between the lines that a note describes, so a value can occasionally be off by several times what they show, above all where many bands cross near an edge, as in a supercell."}, "notes": ["Each mass is that of one parabolic band with as many electrons and the same conductivity or Seebeck coefficient. Those are of the electrons alone, and count the undoped crystal's own among them.", "While one sign of carrier conducts, the coefficient depends on how the relaxation time changes with energy, and not on its length. The second set of values has scattering in proportion to the density of states, which in doped crystals missed measurements by more, nearly always falling short, and sometimes had the wrong sign.", "The highest power factor is sought among the dopings of 10¹⁷ to 10²¹ per cm³ that give the coefficient the carriers' own sign, and leave the Fermi level within 0.5 eV of the gap.", "Doping only moves the Fermi level in the static crystal's bands, which is crude at 10²¹ per cm³. Phonon drag and polarons are left out, and whether the crystal can be so doped or so heated isn't calculated.", "The remaining notes are on the crystal's structure and ground state.", "r²SCAN+rVV10 puts Cu's and Ag's filled d levels too high, so such a compound's gap is typically 0.6 to 1.1 eV too narrow, and can close.", "With spin–orbit coupling a gap in r²SCAN+rVV10 is usually too narrow, so it needn't be nearer the real one than the gap without."], "caution": "Some of these results are doubtful; see the notes after them.", "values": {"net_doping_per_cm3": [1e+18, 1e+19, 1e+20, 1e+21], "seebeck_coefficient_microvolt_per_K": {"300 K": [-436, -243, -77, -4], "600 K": [-514, -317, -130, -15], "900 K": [-524, -359, -167, -29]}, "seebeck_coefficient_with_scattering_by_density_of_states_microvolt_per_K": {"300 K": [-378, -193, -57, 25], "600 K": [-472, -277, -98, 16], "900 K": [-505, -319, -128, 8]}, "seebeck_coefficient_by_axis_microvolt_per_K": {"best conducting": {"300 K": [-438, -246, -78, -13], "600 K": [-517, -320, -132, -24], "900 K": [-523, -363, -171, -37]}, "second": {"300 K": [-434, -241, -74, 51], "600 K": [-510, -312, -123, 42], "900 K": [-532, -348, -154, 17]}, "third": {"300 K": [-377, -183, null, null], "600 K": [null, null, null, null], "900 K": [null, null, null, null]}}, "conductivity_over_relaxation_time_1e18_per_ohm_m_s": {"300 K": [0.082, 0.81, 7.1, 26], "600 K": [0.072, 0.71, 6.4, 26], "900 K": [0.069, 0.62, 5.6, 25]}, "conductivity_over_relaxation_time_by_axis_1e18_per_ohm_m_s": {"best conducting": {"300 K": [0.18, 1.8, 16, 68], "600 K": [0.16, 1.6, 14, 66], "900 K": [0.15, 1.4, 13, 63]}, "second": {"300 K": [0.063, 0.62, 5.3, 10], "600 K": [0.054, 0.53, 4.7, 10], "900 K": [0.049, 0.45, 3.9, 10]}, "third": {"300 K": [0.0051, 0.045, null, null], "600 K": [null, null, null, null], "900 K": [null, null, null, null]}}, "undoped_seebeck_coefficient_microvolt_per_K": {"600 K": -545, "900 K": -384}, "undoped_seebeck_coefficient_with_scattering_by_density_of_states_microvolt_per_K": {"600 K": -825, "900 K": -560}, "undoped_seebeck_coefficient_by_axis_microvolt_per_K": {"best conducting": {"600 K": -476, "900 K": -349}, "second": {"600 K": -802, "900 K": -553}, "third": {"600 K": null, "900 K": null}}, "undoped_conductivity_over_relaxation_time_1e18_per_ohm_m_s": {"600 K": 0.0006, "900 K": 0.023}, "undoped_conductivity_over_relaxation_time_by_axis_1e18_per_ohm_m_s": {"best conducting": {"600 K": 0.0014, "900 K": 0.054}, "second": {"600 K": 0.00039, "900 K": 0.015}, "third": {"600 K": null, "900 K": 0.0011}}, "undoped_carriers_of_each_sign_per_cm3": {"600 K": 6700000000000000.0, "900 K": 3e+17}, "fermi_level_above_the_conduction_band_bottom_eV": {"300 K": [-0.06, 0.0, 0.11, 0.46], "600 K": [-0.19, -0.06, 0.09, 0.46], "900 K": [-0.33, -0.15, 0.06, 0.45]}, "conductivity_mass_in_electron_masses": {"300 K": [0.34, 0.35, 0.4, 1.1], "600 K": [0.39, 0.4, 0.44, 1.1], "900 K": [0.45, 0.46, 0.5, 1.1]}, "seebeck_mass_in_electron_masses": {"300 K": [0.64, 0.64, 0.57, null], "600 K": [0.59, 0.58, 0.54, 0.26], "900 K": [0.55, 0.54, 0.51, 0.33]}, "highest_power_factor_over_relaxation_time_1e10_W_per_m_K2_s": {"300 K": 6.0, "600 K": 12, "900 K": 16}, "doping_at_that_power_factor_per_cm3": {"300 K": 3e+19, "600 K": 6e+19, "900 K": 9e+19}, "seebeck_coefficient_at_that_power_factor_microvolt_per_K": {"300 K": -152, "600 K": -171, "900 K": -176}, "gap_of_these_bands_eV": 1.0}, "structure": {"cell": {"a": 8.703, "b": 4.304, "c": 9.486, "beta": 105.05}, "sites": [["Ag", "2e", 0.0828, 0.25, 0.0867], ["Ba", "2e", 0.2004, 0.25, 0.7516], ["Bi", "2e", 0.6769, 0.25, 0.6541], ["Se", "2e", 0.1002, 0.25, 0.3778], ["Se", "2e", 0.5547, 0.25, 0.3395], ["Se", "2e", 0.7536, 0.25, 0.9782]], "relaxed_in": "r²SCAN+rVV10", "starting_structure": "a calculated one from the Alexandria database"}, "ground_state": {"method": "r²SCAN+rVV10", "program": "dft", "energy_above_hull_meV_per_atom": 8, "magnetic_order": "none"}, "notes_on_the_results": {"notes": ["The bands are r²SCAN's, corrected by a fit to HSE06's own levels at 36 k-points. Near the edges the fit misses a point that is left out of it by about 2 meV, on average.", "The bands have a gap of 1.00 eV, against a gap of 0.64 eV in r²SCAN with spin–orbit coupling. HSE06 was made self-consistent on a thin k-mesh, which can widen a narrow gap by about 0.05 eV.", "Within 0.3 eV of their bottom, the conduction bands have minima at the zone-boundary point k = (0.5, 0, −0.5) (one valley). Here k is in the reciprocal axes of the conventional cell. Valleys with a barrier of under 15 meV between them count as one. Where two bands cross, the interpolation can make the crossing look like a valley.", "The sums count the calculated bands' states within 1.2 eV of the band edges, with BoltzTraP2's limit on the Fermi function's argument (fd._FD_XMAX) set to 60. For the second set, our script finds the mean squared velocity at each energy in bins of 0.005 meV, on up to eight randomly shifted k-meshes.", "BoltzTraP2 interpolated the bands from 1,111 k-points that symmetry leaves distinct, and misses further points near the edges by about 1 meV. The crystal's lattice planes lie up to 9.2 Å apart, so each k-point near a band edge was put on a line of 16 across the zone, at right angles to those planes. As a check, the sums were repeated with lines of half as many, and with a Fourier series that is smoother from one line to the next, each time with other random shifts. That changes the given tables of Seebeck coefficients and conductivities by 4% or less, with a coefficient's size taken as at least 86 μV/K and at most 500. Any that it changes by over 5%, or doesn't give, is null, as is an axis's coefficient wherever its conductivity is. So is any mass or power factor that rests on one, or itself changes by over 10%, or whose best doping isn't settled. The values along an axis are null wherever it conducts under 2% as well as the best, since the fit's errors of a few meV can exceed the bands' own dispersion along it. A Seebeck mass is also null where the coefficient is under 10 μV/K in size.", "The undoped crystal's own electrons and holes change the coefficient by 10 μV/K or more up to 10¹⁸ per cm³ at 900 K, and the second set's often at heavier doping and lower temperature too. Those values hang on the gap, and on giving electrons and holes the same relaxation time.", "The undoped values hang on the gap, and the coefficient above all on the assumption that electrons and holes have the same relaxation time. At 600 K they hold only for a perfect crystal, since a real one's defects can outnumber so few carriers. At 300 K so few carriers cross the gap that they aren't given.", "The values without an axis are for grains of all orientations side by side. In so low a symmetry the axes are the conductivity's principal ones, which are found anew at each doping and temperature. It can conduct under 5% as well along the third as it does at best, so the coefficient there is of little use, and a few carriers of the other sign can set it."]}, "run_times": {"this_property": ["r²SCAN single point, 2 runs (12 atoms): 16 s (30 k-points) and 25 s (120 k-points) on 4 vCPUs (AMD EPYC).", "r²SCAN single point with band energies (12 atoms, 30 k-points, bands at 73 k-points): 14 s on 16 vCPUs (AMD EPYC).", "r²SCAN single point with band energies (12 atoms, 30 k-points, bands at 45 k-points): 26 s on 4 vCPUs (AMD EPYC).", "r²SCAN+SOC single point with band energies, 9 runs (12 atoms, 30 k-points): from 12 s (bands at 6 k-points) to 52 s (bands at 76 k-points) on 16 vCPUs, summing to 5.4 min.", "Gaussian-process model of a hybrid's correction to the bands, 3 runs: 2 s each on 4 vCPUs (AMD EPYC), summing to 6 s.", "HSE06+SOC single point with band energies, 3 runs (12 atoms, 12 k-points, light settings): from 85 s (bands at 12 k-points) to 2.5 min (bands at 9 k-points) on 32 vCPUs, summing to 5.4 min.", "r²SCAN+SOC single point with band energies, 9 runs (12 atoms, 30 k-points): from 81 s to 2.9 min (both of those: bands at 82 k-points) on 16 vCPUs (Intel Xeon), summing to 19 min.", "BoltzTraP2, band interpolation and Boltzmann transport, 3 runs (12 atoms, 9 bands): from 59 s (629 irreducible k-points) to 1.7 min (1,111 irreducible k-points) on 4 vCPUs (AMD EPYC), summing to 3.7 min.", "BoltzTraP2, band interpolation and search for valleys (12 atoms, 9 bands, 380 irreducible k-points): 26 s on 4 vCPUs (AMD EPYC).", "Together these used 9.9 vCPU-hours."]}}